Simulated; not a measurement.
{"formula": "CsK3Sb2O5", "space_group": "Cm", "property": "band gap", "method": {"name": "HSE06, without phonons or spin–orbit coupling, but for the values that name the coupling", "program": "dft", "known_error": "In our tests on crystals other than halides to which it gave 4 to 6 eV, HSE06 missed 14 measured band gaps by 0.4 eV on average, nearly always too narrow, and 28 edges of absorption by as much, either way."}, "notes": ["HSE06's band edges were sought on its k-mesh, at points where the ground state's bands lie at or near their edges, and where its own levels pointed to a narrower gap. So a place that symmetry doesn't fix is usually taken from those bands, and is only rough.", "The change that spin–orbit coupling makes to the gap is from HSE06 made self-consistent with it.", "Coordinates of k are in the reciprocal axes of the conventional cell."], "structure": {"cell": {"a": 9.821, "b": 6.639, "c": 7.769, "beta": 98.98}, "sites": [["Cs", "2a", 0, 0, 0], ["K", "2a", 0.0004, 0, 0.5076], ["K", "2a", 0.334, 0, 0.3719], ["K", "2a", 0.6615, 0, 0.6469], ["Sb", "2a", 0.3601, 0, 0.835], ["Sb", "2a", 0.6609, 0, 0.2029], ["O", "2a", 0.5579, 0, 0.9568], ["O", "4b", 0.077, 0.2806, 0.3062], ["O", "4b", 0.3776, 0.2202, 0.6812]], "relaxed_in": "r²SCAN", "starting_structure": "a calculated one from the Open Quantum Materials Database"}, "values": {"band_gap_eV": 4.06, "gap_type": "indirect", "valence_top_at": "zone-boundary point k = (1, 0, 0)", "conduction_bottom_at": "near k = (0.11, 0.24, −0.47)", "least_direct_gap_eV": 4.1, "least_direct_gap_at": "Γ", "band_gap_with_spin_orbit_eV": 4.03, "least_direct_gap_with_spin_orbit_eV": 4.08}, "ground_state": {"method": "r²SCAN", "program": "dft", "energy_above_hull_meV_per_atom": 22, "band_gap_eV": 3.35, "band_gap_with_spin_orbit_eV": 3.33, "magnetic_order": "none"}, "run_times": {"this_property": ["HSE06 single point with band energies, 2 runs (11 atoms): 13 s (30 k-points, bands at 7 k-points) and 14 s (18 k-points, bands at 2 k-points) on 16 vCPUs.", "HSE06+SOC single point with band energies (11 atoms, 18 k-points, bands at 2 k-points): 1.9 min on 16 vCPUs (Intel Xeon).", "Together these used 37 vCPU-minutes."]}}